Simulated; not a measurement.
{"formula": "KYO2", "space_group": "R-3m", "property": "Seebeck coefficient against doping and temperature", "of": {"carriers": "electrons"}, "method": {"name": "Boltzmann equation at a constant relaxation time, on r²SCAN's bands with spin–orbit coupling", "program": "The DFT code and BoltzTraP2 26.3.1", "known_error": "In our only tests with gaps over 1 eV in r²SCAN, on three oxides and TiCoSb, whose gaps reach 2.2 eV, it fell short of all 14 measured coefficients, typically by a third."}, "notes": ["BoltzTraP2 interpolated the bands from 264 k-points that symmetry leaves distinct, and misses further points near the edges by about 1 meV.", "Each mass is that of one parabolic band with as many electrons and the same conductivity or Seebeck coefficient.", "The values without an axis are for grains of all orientations side by side.", "While one sign of carrier conducts, the coefficient depends on how the relaxation time changes with energy, and not on its length. The second set of values has scattering in proportion to the density of states, which in doped crystals missed measurements by more, nearly always falling short, and sometimes had the wrong sign.", "Doping only moves the Fermi level in the static crystal's bands, which is crude at 10²¹ per cm³. Phonon drag and polarons are left out, and whether the crystal can be so doped or so heated isn't calculated.", "The remaining notes are on the crystal's structure and ground state.", "The gap in r²SCAN is typically 20 to 30% too narrow, by our tests."], "caution": "Some of these results are doubtful; see the notes after them.", "structure": {"cell": {"a": 3.456, "c": 18.581}, "sites": [["K", "3a", 0, 0, 0], ["Y", "3b", 0, 0, 0.5], ["O", "6c", 0, 0, 0.2288]], "relaxed_in": "r²SCAN", "starting_structure": "a calculated one from the Materials Project"}, "values": {"net_doping_per_cm3": [1e+18, 1e+19, 1e+20, 1e+21], "seebeck_coefficient_microvolt_per_K": {"300 K": [-550, -353, -168, -47], "600 K": [-640, -442, -249, -90], "900 K": [-694, -496, -301, -127]}, "seebeck_coefficient_with_scattering_by_density_of_states_microvolt_per_K": {"300 K": [-501, -305, -130, -29], "600 K": [-592, -395, -205, -58], "900 K": [-644, -446, -252, -86]}, "seebeck_coefficient_by_axis_microvolt_per_K": {"a": {"300 K": [-550, -353, -168, -47], "600 K": [-640, -442, -249, -90], "900 K": [-694, -496, -301, -128]}, "c": {"300 K": [-550, -353, -168, -47], "600 K": [-640, -442, -249, -90], "900 K": [-694, -496, -300, -127]}}, "conductivity_over_relaxation_time_1e18_per_ohm_m_s": {"300 K": [0.04, 0.4, 4.0, 38], "600 K": [0.039, 0.39, 3.9, 38], "900 K": [0.039, 0.39, 3.8, 37]}, "conductivity_over_relaxation_time_by_axis_1e18_per_ohm_m_s": {"a": {"300 K": [0.04, 0.4, 4.0, 38], "600 K": [0.039, 0.39, 3.9, 37], "900 K": [0.038, 0.38, 3.8, 37]}, "c": {"300 K": [0.041, 0.41, 4.1, 39], "600 K": [0.04, 0.4, 4.0, 38], "900 K": [0.039, 0.39, 3.9, 38]}}, "fermi_level_above_the_conduction_band_bottom_eV": {"300 K": [-0.1, -0.04, 0.04, 0.23], "600 K": [-0.26, -0.13, 0.0, 0.22], "900 K": [-0.43, -0.25, -0.06, 0.2]}, "conductivity_mass_in_electron_masses": {"300 K": [0.7, 0.7, 0.7, 0.74], "600 K": [0.71, 0.71, 0.72, 0.75], "900 K": [0.73, 0.73, 0.73, 0.76]}, "seebeck_mass_in_electron_masses": {"300 K": [1.6, 1.6, 1.6, 1.6], "600 K": [1.6, 1.6, 1.6, 1.6], "900 K": [1.6, 1.6, 1.6, 1.6]}, "highest_power_factor_over_relaxation_time_1e10_W_per_m_K2_s": {"300 K": 12, "600 K": 33, "900 K": 60}, "doping_at_that_power_factor_per_cm3": {"300 K": 2e+20, "600 K": 5e+20, "900 K": 1e+21}, "seebeck_coefficient_at_that_power_factor_microvolt_per_K": {"300 K": -131, "600 K": -130, "900 K": -127}, "gap_of_these_bands_eV": 4.53}, "ground_state": {"method": "r²SCAN", "program": "dft", "energy_above_hull_meV_per_atom": 0, "magnetic_order": "none"}, "notes_on_the_results": {"notes": ["The bands have a gap of 4.53 eV, against a gap of 4.55 eV without spin–orbit coupling.", "Within 0.3 eV of their bottom, the conduction bands have minima at the zone-boundary point k = (0, 0.5, 1) (3 valleys). Here k is in the reciprocal axes of the conventional cell. Valleys with a barrier of under 15 meV between them count as one.", "The highest power factor is sought among the dopings of 10¹⁷ to 10²¹ per cm³ that give the coefficient the carriers' own sign, and leave the Fermi level within 0.5 eV of the gap. At 900 K it is still rising at one of those limits."]}, "run_times": {"this_property": ["r²SCAN+SOC single point with band energies, 2 runs (4 atoms, 196 k-points): 13 s (bands at 66 k-points) and 14 s (bands at 60 k-points) on 4 vCPUs (AMD EPYC).", "r²SCAN+SOC single point with band energies (4 atoms, 196 k-points, bands at 178 k-points): 10 s on 16 vCPUs (AMD EPYC).", "BoltzTraP2, band interpolation and Boltzmann transport (4 atoms, 5 bands, 264 irreducible k-points): 8 s on 4 vCPUs (AMD EPYC).", "BoltzTraP2, band interpolation and search for valleys (4 atoms, 5 bands, 264 irreducible k-points): 5 s on 4 vCPUs (AMD EPYC).", "Together these used 5.3 vCPU-minutes."]}}